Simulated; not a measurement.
{"formula": "TiBe12", "space_group": "I4/mmm", "property": "the elastic constants, and the bulk, shear and Young's moduli", "method": {"name": "small strains, starting from the crystal as relaxed in r²SCAN+D3", "program": "our DFT code", "run_in": "r²SCAN+D3", "as_run": ["Our DFT code strained the relaxed crystal, in r²SCAN+D3."], "in_general": "The cell is strained slightly along each independent direction, its atoms are relaxed, and the elastic constants are read from the stresses, in the ground state's own method and magnetic order. The moduli are Hill's means for a dense polycrystal at 0 K. They say how a perfect crystal gives at first, and nothing of when it yields or breaks. Our DFT code, VASP or ABINIT gives the forces and stresses, and our own scripts fit the constants to them. Outside our DFT code they also relax the atoms, and they correct VASP's stress for its cutoff."}, "notes": ["Our DFT code strained the relaxed crystal, in r²SCAN+D3."], "values": {"bulk_modulus_in_GPa": 134, "shear_modulus_in_GPa": 153, "Young's_modulus_in_GPa": 333}, "structure": {"cell": {"a": 7.257, "c": 4.114}, "sites": [["Ti", "2a", 0, 0, 0], ["Be", "8f", 0.25, 0.25, 0.25], ["Be", "8i", 0.3515, 0, 0], ["Be", "8j", 0.2829, 0.5, 0]], "relaxed_in": "r²SCAN+D3", "starting_structure": "a calculated one from the Materials Project"}, "notes_on_the_results": {"notes": ["Elastic constants in GPa (atoms relaxed under strains of about 2%, x along a and y in the plane of a and b): C₁₁ = 390, C₁₂ = −7.1, C₁₃ = 28.9, C₃₃ = 326, C₄₄ = 146, C₆₆ = 130.", "A polycrystal, by Hill's mean: bulk modulus 134 GPa, shear modulus 153 GPa, Young's modulus 333 GPa, Poisson's ratio 0.09."]}, "run_times": {"this_calculation": ["Our DFT code, r²SCAN+D3 relaxation in a fixed cell for the elastic constants, 4 runs (13 atoms, 17×17×17 k-mesh): from 28 s (4 steps) to 1.8 min (5 steps) on 16 vCPUs, summing to 4.5 min."]}}